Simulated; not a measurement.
{"formula": "LaCoAg", "space_group": "Pmma", "property": "altermagnetism and spin splitting", "method": {"name": "r²SCAN", "program": "dft", "known_error": "Its classing of a given order agreed with a second analysis for all 137 antiferromagnets in our tests, so it is as sure as the calculated order and structure."}, "notes": ["These values belong to the calculated collinear order, which may well not be the real one, and another order would have others.", "The remaining notes are on the crystal's structure and ground state.", "r²SCAN puts the magnetic metals Cr, Fe and Co too low in energy beside many of their compounds, so one that has been made can seem unstable, most of all where that element is among its competing phases.", "r²SCAN can give a metal moments that are too large, or that the real one lacks, and can choose the wrong order."], "values": {"is_altermagnet": false, "largest_spin_moment_within_a_sphere_μB": 1.61}, "structure": {"cell": {"a": 4.217, "b": 4.087, "c": 7.941}, "sites": [["La", "2e", 0.25, 0, 0.2137], ["Co", "2f", 0.25, 0.5, 0.9439], ["Ag", "2f", 0.25, 0.5, 0.6081]], "relaxed_in": "r²SCAN", "starting_structure": "a calculated one from the Alexandria database"}, "ground_state": {"method": "r²SCAN", "program": "dft", "energy_above_hull_meV_per_atom": 82, "magnetic_order": "antiferromagnetic"}, "notes_on_the_results": {"notes": ["In the calculated order, spins are parallel out to 2.29 Å, and opposed in all of the Co–Co pairs at 4.09 Å and in none at 4.22 Å. The real crystal's pattern can be another.", "It isn't an altermagnet, since a translation takes one spin's atoms to the other's, which makes the two spins' bands the same at every k-point. None of the orders that were searched is one.", "The remaining notes are on the crystal's structure and ground state.", "The crystal's relaxation began in space group Cmcm with 6 atoms in the primitive cell, and didn't keep that symmetry."]}}